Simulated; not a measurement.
{"formula": "Na3VB6O13", "space_group": "P2_12_12_1", "property": "each d shell's own U and V, and the gap and moments with them", "method": {"name": "linear response for U and V in r²SCAN, starting from the crystal as relaxed in r²SCAN", "program": "dft", "settings": {"element": "V"}, "run_in": "r²SCAN+U+V", "as_run": ["The DFT code calculated U and V by linear response in r²SCAN, without spin and with no atom moved, and repeated that until they were self-consistent."], "by_quantity": ["band gap: r²SCAN with its own U and V"], "in_general": "U, the repulsion within a d shell, and V, that with the ligands' p shells, come from their occupations' response to shifted levels, self-consistently in r²SCAN, on the ground state's structure and magnetic order. A U belongs to its functional and orbitals, here the 2+ ions'. Gaps missed measured ones by 0.4 eV on average in chlorides, bromides and chalcogenides, and 1 in oxides. MnF₂'s is over 3 eV too narrow. The DFT code calculates the states, their responses and each U and V. Our own scripts take means, gaps and orbitals' shares from its outputs, and the middle of any V that it gives only as a range.", "caveats": ["U and V are calculated, but the orbitals on which they act were chosen here partly for giving gaps nearer to some measured ones, perhaps including this crystal's."]}, "notes": ["The DFT code calculated U and V by linear response in r²SCAN, without spin and with no atom moved, and repeated that until they were self-consistent."], "structure": {"cell": {"a": 7.657, "b": 10.181, "c": 12.463}, "sites": [["Na", "4a", 0.1306, 0.0046, 0.0196], ["Na", "4a", 0.2326, 0.291, 0.2638], ["Na", "4a", 0.243, 0.7261, 0.2621], ["V", "4a", 0.0502, 0.989, 0.7466], ["B", "4a", 0.0327, 0.6299, 0.0778], ["B", "4a", 0.033, 0.3707, 0.0767], ["B", "4a", 0.094, 0.0014, 0.2741], ["B", "4a", 0.1972, 0.2739, 0.5056], ["B", "4a", 0.1997, 0.7261, 0.5047], ["B", "4a", 0.2258, 0.5015, 0.9424], ["O", "4a", 0.0259, 0.8439, 0.8027], ["O", "4a", 0.0293, 0.1174, 0.3111], ["O", "4a", 0.0436, 0.0992, 0.8432], ["O", "4a", 0.0353, 0.8846, 0.3138], ["O", "4a", 0.1066, 0.8395, 0.497], ["O", "4a", 0.1117, 0.5003, 0.0414], ["O", "4a", 0.1138, 0.1574, 0.4916], ["O", "4a", 0.122, 0.5169, 0.8442], ["O", "4a", 0.1561, 0.3856, 0.4484], ["O", "4a", 0.1663, 0.7285, 0.0761], ["O", "4a", 0.1696, 0.2737, 0.0794], ["O", "4a", 0.1746, 0.6207, 0.4372], ["O", "4a", 0.2243, 0.0013, 0.1978]], "relaxed_in": "r²SCAN", "starting_structure": "a measured one from the Crystallography Open Database"}, "values": {"mean_U_by_linear_response_in_r²SCAN_in_eV": 6.08, "mean_V_to_the_ligands_by_linear_response_in_r²SCAN_in_eV": 1.45, "band_gap_by_r²SCAN+U+V_in_eV": 5.12, "band_gap_by_r²SCAN+U_with_its_own_U_and_no_V_in_eV": 4.34, "largest_moment_of_an_atom_by_r²SCAN+U+V_in_μB": 0}, "notes_on_the_results": {"notes": ["U: V 6.08 eV. V: V–O 1.54 eV at 1.65 Å and 1.22 eV at 1.83 Å, with 1.50 eV at lengths between.", "Raising the d levels of one V atom drives electrons out of its shell at 0.430 per eV with the potential held, and at 0.120 once the other electrons have responded. U is roughly the difference of those two rates' reciprocals.", "Occupations of the natural d orbitals, out of 1: V, 3.06 electrons, 0.39, 0.34, 0.29, 0.27, 0.23 of each spin.", "Band gap: U and V give 5.12 eV, the same U alone gives 4.34 eV, and plain r²SCAN gives 3.85 eV.", "Within 0.3 eV of the k-mesh's band edges, the valence band is 99% O p, and the conduction band 72% V d and 22% O p. Here d is counted on the 2+ ions' orbitals."]}, "run_times": {"this_calculation": ["r²SCAN+U+V self-consistent Hubbard parameters by DFPT with ground states and bands (92 atoms, 2 k-points, 2-point q-mesh): 31 min on 60 vCPUs (AMD EPYC)."]}}